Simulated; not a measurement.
{"formula": "Cu2CoB2O6", "space_group": "P2_1/c", "property": "band gap", "method": {"name": "HSE06, without phonons or spin–orbit coupling", "program": "dft", "known_error": "In our tests on 44 magnetic insulators of 3d metals, HSE06 missed the measured gap, mostly an edge of absorption, by 0.7 eV on average, and was usually too wide."}, "notes": ["HSE06's band edges were sought on its k-mesh, at points where the ground state's bands lie at or near their edges, and where its own levels pointed to a narrower gap. So a place that symmetry doesn't fix is usually taken from those bands, and is only rough.", "Excitations within a partly filled d shell can absorb light far below this gap.", "Coordinates of k are in the reciprocal axes of the conventional cell.", "The remaining notes are on the crystal's structure and ground state.", "r²SCAN binds monovalent Cu in oxides too weakly against divalent Cu and the metal, by about 0.1 eV for each Cu atom in our test against measurement. So it makes Cu₂O unstable against CuO and Cu, though the real one is stable.", "r²SCAN+U can choose the wrong magnetic order, or give one to a crystal that really has none."], "values": {"band_gap_eV": 3.11, "gap_type": "direct", "valence_top_at": "near k = (0.04, 0, 0.29)", "conduction_bottom_at": "near k = (0.04, 0, 0.29)", "least_direct_gap_eV": 3.11, "sizes_of_the_largest_moments_within_atomic_spheres_μB": {"Co": 2.63, "Cu": 0.75, "O": 0.24}}, "structure": {"cell": {"a": 3.243, "b": 14.854, "c": 9.137, "beta": 93.91}, "sites": [["Cu", "4e", 0.1647, 0.2414, 0.1227], ["Cu", "4e", 0.1836, 0.0438, 0.6382], ["Co", "4e", 0.3213, 0.6365, 0.6257], ["B", "4e", 0.3093, 0.652, 0.0957], ["B", "4e", 0.3681, 0.0806, 0.1638], ["O", "4e", 0.1597, 0.1559, 0.7388], ["O", "4e", 0.1917, 0.117, 0.0374], ["O", "4e", 0.1737, 0.5727, 0.0376], ["O", "4e", 0.2657, 0.7329, 0.0292], ["O", "4e", 0.4258, 0.5054, 0.7008], ["O", "4e", 0.489, 0.1522, 0.2627]], "relaxed_in": "r²SCAN+U (U = 2.3 eV on Co)", "starting_structure": "a measured one from the Crystallography Open Database"}, "ground_state": {"method": "r²SCAN+U", "program": "dft", "energy_above_hull_meV_per_atom": 47, "band_gap_eV": 1.36, "magnetic_order": "antiferromagnetic"}, "notes_on_the_results": {"notes": ["The conduction bands are as low at the zone-boundary point k = (0, 0, 0.5), to within 0.01 eV."]}, "run_times": {"this_property": ["HSE06 single point with band energies (44 atoms, 24 k-points, bands at 8 k-points, spin-polarised): 6.2 min on 32 vCPUs (AMD EPYC)."]}}